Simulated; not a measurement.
{"formula": "Ti5NbIn2", "space_group": "I4/mmm", "property": "electric field gradients and quadrupole couplings", "method": {"name": "r²SCAN", "program": "dft", "known_error": "In our tests on 74 crystals, none a known magnet or with a U, 83 quadrupole couplings lay typically 10% from the measured ones, but small ones can be far off, and in four salts with nearly degenerate d orbitals Fe's Mössbauer splittings were mostly 1.6 to 3 times too large."}, "notes": ["The gradients are for atoms at rest. Vzz is the tensor's principal value of largest size. A coupling is the size of eQVzz/h, for the isotope's tabulated quadrupole moment Q (Stone, IAEA, INDC(NDS)-0833, 2021). A site's number counts its element's sites in the structure's order.", "Spin–orbit coupling is left out, which can move the gradients at and beside In. In our tests it moved some heavy elements' by next to nothing, and Bi's in Bi₂Se₃ by over half.", "The gradients are those of the magnetic state, whose order, uneven filling of the orbitals or slight distortion can give a site a gradient or an asymmetry that the structure's symmetry forbids. Where it makes a site's atoms differ, the largest is given. An NQR line leaves out the hyperfine field of that order, which would split it.", "The remaining notes are on the crystal's structure and ground state.", "r²SCAN can give a metal moments that are too large, or that the real one lacks, and can choose the wrong order."], "caution": "Some of these results are doubtful; see the notes after them.", "structure": {"cell": {"a": 4.755, "c": 12.987}, "sites": [["Ti", "2a", 0, 0, 0], ["Ti", "8g", 0, 0.5, 0.115], ["Nb", "2b", 0, 0, 0.5], ["In", "4e", 0, 0, 0.2505]], "relaxed_in": "r²SCAN", "starting_structure": "a calculated one from the Alexandria database"}, "values": {"sites": {"Ti1": {"Vzz_1e21_V_per_m2": 4.92, "asymmetry": 0.0, "isotope": "49Ti", "quadrupole_coupling_size_MHz": 29.4, "highest_NQR_line_MHz": 6.29}, "Ti2": {"Vzz_1e21_V_per_m2": 1.35, "asymmetry": 0.44, "isotope": "49Ti", "quadrupole_coupling_size_MHz": 8.06, "highest_NQR_line_MHz": 1.69}, "Nb": {"Vzz_1e21_V_per_m2": 9.9, "asymmetry": 0.0, "isotope": "93Nb", "quadrupole_coupling_size_MHz": 76.6, "highest_NQR_line_MHz": 12.8}, "In": {"Vzz_1e21_V_per_m2": -9.16, "asymmetry": 0.0, "Vzz_axis": "along c (along its bonds to Nb and Ti)", "isotope": "115In", "quadrupole_coupling_size_MHz": 171, "highest_NQR_line_MHz": 28.5}}}, "ground_state": {"method": "r²SCAN", "program": "dft", "energy_above_hull_meV_per_atom": 17, "magnetic_order": "antiferromagnetic"}, "notes_on_the_results": {"notes": ["By Löwdin's projections, In's p orbital along the axis of Vzz holds 1.00 electrons, and the two across it 0.84 each on average. These counts move charge from anions to cations, so they compare only between sites with like neighbours, and to about 0.03 electron. In our tests an imbalance of under 0.2 electron followed the gradient poorly.", "At Ti1, Ti2 and Nb, a coarser mesh of k-points may change the gradient by up to a quarter, or by 0.04 × 10²¹ V/m² where it is small."]}, "run_times": {"this_property": ["r²SCAN single point with electric field gradients, 2 runs (16 atoms, spin-polarised): 46 s (324 k-points) and 78 s (726 k-points) on 16 vCPUs (AMD EPYC).", "r²SCAN single point (16 atoms, 324 k-points, spin-polarised): 64 s on 16 vCPUs (AMD EPYC).", "Together these used 50 vCPU-minutes."]}}